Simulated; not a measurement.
{"formula": "HfZrCoNi", "space_group": "Amm2", "property": "relaxed structure and formation energy", "method": {"name": "r²SCAN", "program": "dft", "known_error": "On magnetic metals in our tests, it missed measured formation enthalpies by 0.08 eV per atom and volumes by 2% on average. Its competing phases and elements may have used any of our builds. Put on one zero, their energies agreed within 0.13 meV per atom in nine of ten, but about one magnetic run in fifty ended in another state."}, "notes": ["A learned potential took the relaxation's first steps, and DFT finished it. No distortion of lower symmetry was looked for, except any that an order of spins or orbitals brings, so the crystal may be unstable against one.", "The values with spin–orbit coupling rest on a further run, with no atom moved and the spins started along c. All the others leave it out.", "The hull is built from a list of measured and predicted phases of these elements, in the same method. Most of those were relaxed by a learned potential and then loosely by DFT, which in a few left the potential's cell as it was.", "In our tests the cohesive energies of 22 transition metals missed by 0.4 eV per atom on average, and a compound carries its elements' errors in proportion.", "The states at the Fermi level are averaged over about 0.1 eV.", "Our list of phases has no other structure of this formula, so none was compared.", "r²SCAN puts the magnetic metals Cr, Fe and Co too low in energy beside many of their compounds, so one that has been made can seem unstable, most of all where that element is among its competing phases. In our tests, the formation energies of CoSb, Co₂P, Zr₂Co, HfCo₂, FeGe, FeSi and Cr₃Si lay about 0.1 to 0.2 eV per atom above measured ones, but those of Pt's alloys with Cr or Fe (CrPt₃, FePt, FePt₃ and Fe₃Pt) lay about as far below.", "r²SCAN can give a metal moments that are too large, or that the real one lacks, and can choose the wrong order."], "values": {"formation_energy_eV_per_atom": -0.364, "energy_above_hull_meV_per_atom": 70, "cohesive_energy_eV_per_atom": 5.72, "band_gap_eV": 0.0, "states_at_fermi_level_per_eV_per_atom": 0.71, "unenhanced_sommerfeld_coefficient_mJ_per_K2_per_mol_of_atoms": 1.68, "density_g_per_cm3": 9.98, "volume_Å3_per_atom": 16.11, "magnetic_order": "antiferromagnetic", "kind_of_order_is_decided_in_this_method": true, "net_moment_μB_per_formula_unit": 0.0, "formation_energy_with_spin_orbit_eV_per_atom": -0.37, "band_gap_with_spin_orbit_eV": 0.0, "states_at_fermi_level_with_spin_orbit_per_eV_per_atom": 0.7, "dimensions_of_bonding": 3, "is_polar": true, "nearest_neighbours_Å": {"Co–Ni": 2.64, "Hf–Ni": 2.66, "Zr–Co": 2.66}, "neighbours": {"Hf": "4 Ni at 2.66 Å, 3 Co (1 at 2.69 and 2 at 2.72 Å), 2 Hf at 3.20 Å and 6 Zr (4 at 3.38 and 2 at 3.42 Å)", "Zr": "4 Co at 2.66 Å, 3 Ni (1 at 2.69 and 2 at 2.71 Å), 2 Zr at 3.20 Å and 6 Hf (4 at 3.38 and 2 at 3.42 Å)", "Co": "2 Ni at 2.64 Å, 4 Zr at 2.66 Å and 3 Hf (1 at 2.69 and 2 at 2.72 Å)", "Ni": "2 Co at 2.64 Å, 4 Hf at 2.66 Å and 3 Zr (1 at 2.69 and 2 at 2.71 Å)"}, "shortest_distances_of_other_pairs_Å": {"Co–Co": 3.2, "Ni–Ni": 3.2}, "lowest_mixture_of_other_formulas": [{"formula": "HfCo", "space_group": "Pm-3m", "share_of_atoms": 0.5, "formation_energy_eV_per_atom": -0.412, "structure_is_from": "the Materials Project"}, {"formula": "ZrNi", "space_group": "Cmcm", "share_of_atoms": 0.5, "formation_energy_eV_per_atom": -0.456, "structure_is_from": "the Materials Project"}], "energy_above_that_mixture_meV_per_atom": 70}, "structure": {"cell": {"a": 4.116, "b": 3.203, "c": 9.774}, "sites": [["Hf", "2a", 0, 0, 0], ["Zr", "2b", 0.5, 0, 0.2794], ["Co", "2a", 0, 0, 0.7248], ["Ni", "2b", 0.5, 0, 0.5552]], "relaxed_in": "r²SCAN", "before_relaxation": {"source": "a calculated one from the Alexandria database", "space_group": "Amm2", "cell": {"a": 4.068, "b": 3.284, "c": 9.79}, "sites": [["Hf", "2a", 0, 0, 0], ["Zr", "2b", 0.5, 0, 0.281], ["Co", "2a", 0, 0, 0.7263], ["Ni", "2b", 0.5, 0, 0.5568]]}}, "notes_on_the_results": {"notes": ["The formation energy is relative to hcp Hf, ω-Zr (lower in r²SCAN than its usual form), ferromagnetic fcc Co (lower in r²SCAN than its usual form) and ferromagnetic fcc Ni."]}, "run_times": {"relaxation_and_ground_state": ["The learned potential PET-OMat, first guess at the structure, which DFT may not use (4 atoms): 9 s on 4 vCPUs (AMD EPYC).", "r²SCAN single point, 10 runs: from 12 s (4 atoms, 480 k-points, light settings) to 87 s (8 atoms, 240 k-points, spin-polarised, light settings) on 4 vCPUs (AMD EPYC), summing to 5.2 min.", "r²SCAN single point, 7 runs (spin-polarised): from 23 s (16 atoms, 144 k-points, light settings) to 2.3 min (16 atoms, 864 k-points) on 16 vCPUs (AMD EPYC), summing to 6.6 min.", "r²SCAN relaxation, 5 runs (spin-polarised): from 18 s (4 atoms, 576 k-points, 6 steps) to 3.5 min (16 atoms, 864 k-points, 5 steps) on 16 vCPUs (AMD EPYC), summing to 7.5 min.", "r²SCAN single point (8 atoms, 270 k-points, spin-polarised, light settings): 2.5 min on 4 vCPUs (AMD EPYC).", "r²SCAN single point (16 atoms, 144 k-points, spin-polarised, light settings): 8.7 min on 16 vCPUs (AMD EPYC).", "r²SCAN single point with band energies (16 atoms, 864 k-points, bands at 176 k-points, spin-polarised): 3.4 min on 16 vCPUs (AMD EPYC).", "r²SCAN single point with density of states (16 atoms, 81 k-points, 648-point k-mesh for the density of states, spin-polarised): 49 s on 16 vCPUs (AMD EPYC).", "r²SCAN+SOC single point with density of states (16 atoms, 81 k-points, 648-point k-mesh for the density of states): 2.6 min on 16 vCPUs (AMD EPYC).", "Together these used 8.4 vCPU-hours."]}}